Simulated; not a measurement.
{"formula": "Y2SiO4(CO3)", "space_group": "P-1", "property": "surface energy and band edges", "of": {"face": "(0 0 1)", "termination": "2 O, with O at 0.44 Å beneath it as cut"}, "method": {"name": "r²SCAN on a slab, with HSE06 for the band edges that are marked so", "program": "dft", "known_error": "In our tests on ten faces, ionisation energies were on average 0.4 eV off in HSE06 and 0.8 in r²SCAN, and up to 1.1 and 1.7 too low (MgO), and seven faces' affinities 0.3 and 0.4 eV off on average, and up to 0.9 and 1.2; the surface energy is untested."}, "notes": ["The band edges are the crystal's own, and leave out the face's states in the gap.", "The cut breaks 14.1 Y–O (2.35 to 2.38 Å) bonds per nm², for the two new faces together.", "The slab is bare and stoichiometric. A learned potential (PET-OMat) chose its cut and starting positions, from which r²SCAN relaxed it, with its middle held. A reconstruction may have been missed.", "The remaining notes are on the crystal's structure and ground state.", "The gap in r²SCAN is typically 20 to 30% too narrow, by our tests."], "caution": "Some of these results are doubtful; see the notes after them.", "structure": {"cell": {"a": 6.464, "b": 6.579, "c": 6.654, "alpha": 95.62, "beta": 116.35, "gamma": 92.57}, "sites": [["Y", "2i", 0.2437, 0.3317, 0.3113], ["Y", "2i", 0.2489, 0.0858, 0.7983], ["Si", "2i", 0.2365, 0.842, 0.2587], ["C", "2i", 0.3054, 0.5891, 0.7666], ["O", "2i", 0.0204, 0.2483, 0.9377], ["O", "2i", 0.1567, 0.7159, 0.75], ["O", "2i", 0.1679, 0.0161, 0.4114], ["O", "2i", 0.2348, 0.4031, 0.6653], ["O", "2i", 0.3727, 0.6679, 0.4072], ["O", "2i", 0.3862, 0.9667, 0.1591], ["O", "2i", 0.4774, 0.3538, 0.122]], "relaxed_in": "r²SCAN", "starting_structure": "a measured one from the Crystallography Open Database", "slab": {"atoms": 66, "thickness_A": 17.7, "surface_cell": {"a": 6.46, "b": 6.58, "gamma": 92.6}}}, "values": {"surface_energy_J_per_m2": 0.83, "ionisation_energy_eV": 7.06, "electron_affinity_eV": 1.49, "ionisation_energy_hse06_eV": 7.96, "electron_affinity_hse06_eV": 1.08, "gap_at_face_eV": 5.2, "filled_surface_states_above_valence_top_eV": 0.21, "empty_surface_states_below_conduction_bottom_eV": 0.17, "tensile_surface_stress_averaged_over_directions_N_per_m": 1.1, "outer_atoms_move_out_from_slab_middle_A": {"O": {"least": -0.29, "greatest": 0.13}}}, "ground_state": {"method": "r²SCAN", "program": "dft", "energy_above_hull_meV_per_atom": 0, "magnetic_order": "none"}, "notes_on_the_results": {"notes": ["The surface stress isn't converged with thickness: a thinner slab gives 2.0 N/m."]}, "run_times": {"this_property": ["The learned potential PET-OMat, first guess at the structure, which DFT may not use (22 atoms): 10 s on 4 vCPUs (AMD EPYC).", "The learned potential PET-OMat, screening and relaxations of candidate slabs, 3 runs (at most 128 atoms): from 3.5 min (1 face) to 13 min (13 faces) on 16 vCPUs, summing to 20 min.", "r²SCAN relaxation in a fixed cell, 6 runs (9 k-points, cell with vacuum): from 23 s (44 atoms, 7 steps) to 46 s (44 atoms, 12 steps) on 16 vCPUs (AMD EPYC), summing to 3.2 min.", "r²SCAN single point, 9 runs: from 7 s (22 atoms, 80 k-points) to 27 s (66 atoms, 16 k-points, cell with vacuum) on 16 vCPUs (AMD EPYC), summing to 2.9 min.", "r²SCAN single point, 3 runs (44 atoms, 4 k-points, cell with vacuum): 26 to 28 s each on 4 vCPUs (AMD EPYC), summing to 81 s.", "r²SCAN single point with band energies, 3 runs (66 atoms, 16 k-points, bands at 20 k-points, cell with vacuum): 42 to 44 s each on 16 vCPUs (AMD EPYC), summing to 2.2 min.", "r²SCAN single point with band energies, 2 runs (22 atoms, bands at 1 k-point): 11 s (3×3×3 k-mesh) and 12 s (36 k-points) on 4 vCPUs (AMD EPYC).", "HSE06 single point with band energies (22 atoms, 3×3×3 k-mesh, bands at 5 k-points): 33 s on 16 vCPUs (AMD EPYC).", "HSE06 single point, 3 runs (44 atoms, 4 k-points, cell with vacuum): 5.0 to 7.3 min each on 16 vCPUs (AMD EPYC), summing to 17 min.", "Together these used 12 vCPU-hours.", "These runs were for 3 cuts of its faces together."]}}